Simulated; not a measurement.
{"what": "the Al 2p and O 1s XPS lines at a defect", "defect": "a vacancy of O", "place": "4.4 Å into the amorphous Al₂O₃ from interface 1, amorphous Al₂O₃ under amorphous SiO₂", "stack": "amorphous Al₂O₃ on amorphous SiO₂", "series": ["XPS lines: the O vacancy in a stack of amorphous Al₂O₃ on amorphous SiO₂, by its depth at interface 1, amorphous Al₂O₃ under amorphous SiO₂"], "model": "The clean cell has 235 atoms and is 11.0 × 11.0 Å in the plane. It repeats 11 Å of amorphous Al₂O₃ and 13 Å of amorphous SiO₂, with no vacuum. The periodic stack has 11 Å of amorphous Al₂O₃ and 13 Å of amorphous SiO₂, with two abrupt interfaces and no hydrogen. Both glasses were melted and quenched together, with walls to keep their cations from mixing, on the learned potential NEP89, and then annealed on the learned potential PET-MAD, while a restraint kept the layers from polarising along the normal. This one was chosen from 8 that r²SCAN relaxed, by their energies, gaps, built-in fields and odd coordinations. r²SCAN aged it by keeping whichever of 140 local disturbances lowered it, and relaxed its atoms and its period at a fixed area. It is one model of many possible local structures.", "method": "XPS binding energies by ΔSCF in VASP 6.6.1, with plane waves to 420 eV and PAW potentials, in the screened hybrid HSE06, the meta-GGA r²SCAN and the GGA PBEsol, each self-consistent. A binding energy is the total energy with one core electron taken from one atom, less the ground state's, with the atoms held. The valence electrons relax about the hole. The hole is spherical and has no spin, and the other core electrons are frozen, so there are no multiplets, spin–orbit splittings, satellites or widths. The structures were relaxed beforehand in our DFT code's HSE06. The runs have the one k-point (¼, ¼, ¼). The electron leaves the cell, and the hole's periodic images are removed by this study's own solution of Komsa and Pasquarello's model, with the layers' calculated optical permittivities. That leaves a lone hole at its nearest interface, with the thick layer on each side going on for ever, and with any layer of under 8.5 Å between them as it is. No layer has free carriers. The defect has the lowest form that a search found near its site, from starts that were built by rule or proposed by learned potentials. It's named as it was built, and its bonds show what it became. Only a few of the added and near atoms have a hole. Most near ones were picked for a bond to an added atom or for the largest change of their potential in our DFT code, so they aren't typical. Each charge has the spin that a search for lower electronic states found in our DFT code, and keeps it with the hole. Of the charges that stayed at the defect, those given are up to three that HSE06 has lowest as the Fermi level crosses the gap of amorphous Al₂O₃, with the one at its top, and the neutral one of a bare O vacancy. None under −4 was tried, and those over +4 only for some impurities and added protons. The defect's own images are removed by that model too, with static permittivities, and its cell is lined up with the clean stack at the far atoms. The PAW files are Al_GW, O and Si_GW. VASP's warning from BRMIX comes once, as a charged cell's run starts from neutral atoms' densities, and is harmless there. Where mixing didn't settle, a run went on by direct minimisation, and any error from FEXCP is that first try's.", "known_errors": "Against measurements, this study's HSE06 values (r²SCAN's at metals) were off on average by 0.32 eV (28.4%) in 55 shifts of atoms at interfaces or defects (with the right sign in 50 of the 51 of 0.3 eV or more), 0.33 eV (12.1%) in 16 shifts between layers (with the right sign in 16 of the 16 of 0.3 eV or more) and 0.42 eV (42% of a typical shift of 1 eV) in 38 lines counted from another element's or from a metal's Fermi level. Our marks are 25% with nine right signs in ten for each of the first two groups, and 0.5 eV for the third. By those, the first misses. Without GeO₂'s values, whose miss led us to change Ge's PAW file, the first group was 0.29 eV (26.6%) off, and the first misses. 49 more measured values have no calculated one. A measured peak's assignment to a bonding is itself often inferred, and some were measured on another shell, as Ga's and Ge's 3d. Of the shifts in the first two groups, O's 12 were 0.50 eV (32.1%) off. As a test of the frozen core, HSE06's shifts between gas molecules were set against all-electron ΔSCF in PySCF: Al 2p was, on average over 2 shifts, 0.15 eV (12%) off; O 1s was, on average over 15 shifts, 0.02 eV (1%) off. In r²SCAN, a cell of twice the area moved six shifts in three clean stacks by up to 0.04 eV (4% of a shift of 1 eV), and a 4 × 4 mesh of k-points by up to 0.01. A shift between two layers includes this model's interface dipole. Its error can only be judged from the band offsets, which have the functional's own error too. Over this study's defects the size checks average 0.02, 0.03 and 0.07 eV at charges 0, ±1 and ±2 (about 9, 3 and 6% of the initial-state changes), though far-reaching forms have none. At ±3 and ±4, where few have one, the correction for the defect's images averages 0.4 eV (25%). No higher charge has one, so those are the least sure. ", "notes": ["With the defect in charge +2, 5 bonds beyond the defect's own atoms have formed or broken, so the changes include a rearrangement of the stack.", "With the defect in charge 0, O189 lies 1.4 Å from its own site in the clean stack; 8 bonds beyond the defect's own atoms have formed or broken, so the changes include a rearrangement of the stack.", "With the defect in charge −2, 4 bonds beyond the defect's own atoms have formed or broken, so the changes include a rearrangement of the stack."], "conventions": "A shift is positive where the binding energy is higher, and counts from a layer's mean line in the clean stack: Al 2p and O 1s from that of the amorphous Al₂O₃. A mean line is that of the layer's regular inner atoms, with their mean initial state and the mean screening of up to three of them. A shift's initial-state part is that of the core's Kohn–Sham level in the ground state, and its final-state part is the rest, which comes from how the hole is screened. Each binding energy is calculated as a difference from the same line in a gas, and put on an absolute scale by the measured Al 2p at 79.33 eV in Al(C₅H₇O₂)₃ (as given in Schaaf, Lawrence Berkeley Laboratory preprint LBL-4176, 1975, on an old scale that is probably about 0.2 eV low) and O 1s at 539.9 eV in H₂O (as given in Huang, J. Chem. Theory Comput., 20, 7990, 2024). A shift uses no measured value. The valence edge of amorphous Al₂O₃ is its bulk's, at the layer's middle in the clean stack, in each functional's own bands, and a crystal's includes spin–orbit coupling. Its distance from this cell's last filled level is our DFT code's, with r²SCAN's for PBEsol. A measurement from the Fermi level is higher by that level's height over the edge. An IAO charge is an atom's charge in our DFT code's intrinsic atomic orbitals, in HSE06, without the hole. Atoms keep their numbers in the clean stack. A depth counts from the plane that divides two layers, which an interface's own atoms can lie on either side of. Interface 1 is amorphous Al₂O₃ under amorphous SiO₂. Interface 2 is amorphous Al₂O₃ over amorphous SiO₂. Added atoms follow the last. A change is an atom's binding energy with the defect, less its own in the clean stack. Places in Å count from the defect's centre, with z across the layers. In the model of the images the defect is three Gaussian charges of either sign, at that centre and 4 Å above and below it, which add up to its own and are fitted to the far atoms' levels. A size check is what a cell of twice the area, relaxed again, would add to a line's initial-state part, going by the potential at that atom in our DFT code's HSE06. The values don't include it.", "mean_lines_of_the_clean_stack": [{"line": "Al 2p", "layer": "amorphous Al₂O₃", "inner_atoms": 24, "of_which_a_hole_counts_in_the_mean": 3, "shift_eV": "the zero", "Al 2p binding energy from the valence edge of amorphous Al₂O₃, eV": {"HSE06": 72.06, "r²SCAN": 72.88, "PBEsol": 73.17}, "standard_deviation_of_their_initial_state_shifts_in_PBEsol_eV": 0.43, "slope_of_the_layer's_initial_state_shifts_along_z_in_PBEsol_eV_per_nm": -0.09, "part of the line that is screening by the other layers, in the continuum model, eV": 0.03}, {"line": "O 1s", "layer": "amorphous Al₂O₃", "inner_atoms": 36, "of_which_a_hole_counts_in_the_mean": 3, "shift_eV": "the zero", "O 1s binding energy from the valence edge of amorphous Al₂O₃, eV": {"HSE06": 528.57, "r²SCAN": 529.46, "PBEsol": 529.8}, "standard_deviation_of_their_initial_state_shifts_in_PBEsol_eV": 0.51, "slope_of_the_layer's_initial_state_shifts_along_z_in_PBEsol_eV_per_nm": -0.09, "part of the line that is screening by the other layers, in the continuum model, eV": 0.03}, {"line": "O 1s", "layer": "amorphous SiO₂", "inner_atoms": 33, "of_which_a_hole_counts_in_the_mean": 3, "shift_eV": {"HSE06": 0.68, "r²SCAN": 0.68, "PBEsol": 0.68}, "O 1s binding energy from the valence edge of amorphous Al₂O₃, eV": {"HSE06": 529.25, "r²SCAN": 530.14, "PBEsol": 530.48}, "standard_deviation_of_their_initial_state_shifts_in_PBEsol_eV": 0.16, "slope_of_the_layer's_initial_state_shifts_along_z_in_PBEsol_eV_per_nm": -0.02, "part of the line that is screening by the other layers, in the continuum model, eV": -0.04}], "the_same_atoms_in_the_clean_stack": [{"atom": "Al34", "place": "4.2 Å into the amorphous Al₂O₃ from interface 1", "bonds_angstrom": {"O189": 1.688, "O106": 1.737, "O71": 1.752, "O62": 1.821}, "iao_charge": 1.36, "Al 2p shift, eV": {"HSE06": -0.67, "r²SCAN": -0.67, "PBEsol": -0.62}, "parts_of_PBEsol's_shift_eV": {"initial_state": -0.72, "final_state": 0.1}}, {"atom": "O189", "place": "4.8 Å into the amorphous Al₂O₃ from interface 1", "bonds_angstrom": {"Al26": 1.681, "Al34": 1.688}, "bond_angles_degrees": [162], "iao_charge": -0.94, "O 1s shift, eV": {"HSE06": -1.17, "r²SCAN": -1.14, "PBEsol": -1.13}, "parts_of_PBEsol's_shift_eV": {"initial_state": -1.1, "final_state": -0.03}}, {"atom": "O172", "place": "3.9 Å into the amorphous Al₂O₃ from interface 2", "bonds_angstrom": {"Al51": 1.798, "Al45": 1.865, "Al21": 1.92}, "bond_angles_degrees": [113, 116, 130], "iao_charge": -0.89, "O 1s shift, eV": {"HSE06": 0.07, "r²SCAN": 0.08, "PBEsol": 0.07}, "parts_of_PBEsol's_shift_eV": {"initial_state": 0.22, "final_state": -0.15}}, {"atom": "O106", "place": "5.3 Å into the amorphous Al₂O₃ from interface 1", "bonds_angstrom": {"Al34": 1.737, "Al15": 1.762, "Al18": 1.858}, "bond_angles_degrees": [102, 117, 140], "iao_charge": -0.9, "O 1s shift, eV": {"HSE06": -0.16, "r²SCAN": -0.16, "PBEsol": -0.15}, "parts_of_PBEsol's_shift_eV": {"initial_state": -0.19, "final_state": 0.04}}], "with_the_defect": [{"charge": "+2", "net_spin_moment_mu_B": 0, "Fermi levels at which our DFT code's HSE06 has it lowest of the charges that stayed at the defect, in eV over the valence edge of amorphous Al₂O₃ where that layer comes nearest, in a gap of 5.44 eV": [0.0, 3.58], "place": "4.4 Å into the amorphous Al₂O₃ from interface 1", "new_bonds_angstrom": {"Al9–O189": 1.83, "Al15–O217": 1.85, "Al18–O92": 2.07, "Al34–O188": 1.77, "Al45–O106": 2.28}, "broken_bonds_angstrom": {"Al8–O116": 2.9, "Al9–O125": 3.46, "Al20–O175": 2.84, "Al49–O188": 3.27}, "atoms_with_a_hole": [{"atom": "Al34", "which": "2.4 Å from the defect's centre", "place": "4.2 Å into the amorphous Al₂O₃ from interface 1", "bonds_angstrom": {"O106": 1.751, "O188": 1.772, "O189": 1.796, "O62": 1.803}, "iao_charge": 1.33, "Al 2p shift, eV": {"HSE06": 1.58, "r²SCAN": 1.55, "PBEsol": 1.47}, "parts_of_PBEsol's_shift_eV": {"initial_state": 1.51, "final_state": -0.04}, "change_eV": {"HSE06": 2.25, "r²SCAN": 2.22, "PBEsol": 2.09}, "parts_of_PBEsol's_change_eV": {"initial_state": 2.23, "final_state": -0.14}, "size_check_eV": 0.11}, {"atom": "O189", "which": "2.7 Å from the defect's centre", "place": "4.6 Å into the amorphous Al₂O₃ from interface 1", "bonds_angstrom": {"Al34": 1.796, "Al9": 1.826, "Al26": 1.869}, "bond_angles_degrees": [104, 112, 144], "iao_charge": -0.88, "O 1s shift, eV": {"HSE06": 1.87, "r²SCAN": 1.84, "PBEsol": 1.74}, "parts_of_PBEsol's_shift_eV": {"initial_state": 1.82, "final_state": -0.08}, "change_eV": {"HSE06": 3.04, "r²SCAN": 2.98, "PBEsol": 2.87}, "parts_of_PBEsol's_change_eV": {"initial_state": 2.92, "final_state": -0.05}, "size_check_eV": -0.01}, {"atom": "O172", "which": "3.4 Å from the defect's centre", "place": "3.8 Å into the amorphous Al₂O₃ from interface 2", "bonds_angstrom": {"Al51": 1.792, "Al45": 1.812, "Al21": 1.9}, "bond_angles_degrees": [117, 117, 125], "iao_charge": -0.9, "O 1s shift, eV": {"HSE06": 1.22, "r²SCAN": 1.21, "PBEsol": 1.15}, "parts_of_PBEsol's_shift_eV": {"initial_state": 1.24, "final_state": -0.09}, "change_eV": {"HSE06": 1.15, "r²SCAN": 1.13, "PBEsol": 1.08}, "parts_of_PBEsol's_change_eV": {"initial_state": 1.01, "final_state": 0.07}, "size_check_eV": 0.0}, {"atom": "O106", "which": "2.1 Å from the defect's centre", "place": "5.5 Å into the amorphous Al₂O₃ from interface 1", "bonds_angstrom": {"Al34": 1.751, "Al18": 1.941, "Al15": 2.068, "Al45": 2.281}, "iao_charge": -0.88, "O 1s shift, eV": {"HSE06": 0.95, "r²SCAN": 0.94, "PBEsol": 0.92}, "parts_of_PBEsol's_shift_eV": {"initial_state": 1.28, "final_state": -0.36}, "change_eV": {"HSE06": 1.11, "r²SCAN": 1.1, "PBEsol": 1.07}, "parts_of_PBEsol's_change_eV": {"initial_state": 1.47, "final_state": -0.4}, "size_check_eV": 0.24}], "near_atoms_angstrom": {"O113": [-1.15, 0.24, -1.06], "Al9": [-1.24, -1.35, -0.14], "Al45": [0.36, 1.22, -1.4], "O106": [1.7, -0.6, -1.09], "Al34": [1.57, -1.85, 0.13], "O62": [1.28, -1.15, 1.77], "O116": [-1.62, -1.29, 1.59], "O189": [0.02, -2.67, -0.27], "Al52": [-0.29, -0.89, 2.71], "O72": [1.96, 1.85, -1.01], "O73": [-0.08, 2.95, -0.87], "O125": [-2.55, 1.37, 1.55], "O172": [0.35, 1.04, -3.2], "O194": [2.65, 1.27, 1.75], "Al16": [-2.69, 0.88, -2.01], "O178": [-0.55, 0.71, 3.35], "O205": [-2.75, -2.09, -0.49]}, "PBEsol's initial-state changes of the near atoms' lines, with no hole, eV": {"O113 1s": 2.43, "Al9 2p": 1.48, "Al45 2p": 1.46, "O106 1s": 1.47, "Al34 2p": 2.23, "O62 1s": 1.49, "O116 1s": 0.98, "O189 1s": 2.92, "Al52 2p": 1.0, "O72 1s": 0.77, "O73 1s": 0.91, "O125 1s": -0.61, "O172 1s": 1.01, "O194 1s": 0.93, "Al16 2p": 1.57, "O178 1s": 0.79, "O205 1s": 1.08}}, {"charge": "0", "net_spin_moment_mu_B": 0, "Fermi levels at which our DFT code's HSE06 has it lowest of the charges that stayed at the defect, in eV over the valence edge of amorphous Al₂O₃ where that layer comes nearest, in a gap of 5.44 eV": [3.6, 5.33], "place": "4.4 Å into the amorphous Al₂O₃ from interface 1", "new_bonds_angstrom": {"Al3–O74": 2.02, "Al9–Al34": 2.58, "Al15–O189": 1.88, "Al18–O92": 1.96, "Al28–O189": 1.87, "Al34–O194": 1.84, "Al35–O79": 2.03}, "broken_bonds_angstrom": {"Al28–O79": 2.45, "Al30–O194": 3.08, "Al34–O189": 3.58, "Al37–O197": 3.02}, "atoms_with_a_hole": [{"atom": "Al34", "which": "1.2 Å from the defect's centre", "place": "3.8 Å into the amorphous Al₂O₃ from interface 1", "bonds_angstrom": {"O106": 1.729, "O194": 1.844, "O62": 1.866, "Al9": 2.585}, "iao_charge": 0.86, "Al 2p shift, eV": {"HSE06": -1.12, "r²SCAN": -1.16, "PBEsol": -1.01}, "parts_of_PBEsol's_shift_eV": {"initial_state": -0.58, "final_state": -0.43}, "change_eV": {"HSE06": -0.45, "r²SCAN": -0.5, "PBEsol": -0.39}, "parts_of_PBEsol's_change_eV": {"initial_state": 0.13, "final_state": -0.52}, "size_check_eV": 0.02}, {"atom": "O189", "which": "3.7 Å from the defect's centre", "place": "5.4 Å into the amorphous Al₂O₃ from interface 2", "bonds_angstrom": {"Al26": 1.73, "Al28": 1.874, "Al15": 1.883}, "bond_angles_degrees": [93, 126, 128], "iao_charge": -0.9, "O 1s shift, eV": {"HSE06": -0.51, "r²SCAN": -0.52, "PBEsol": -0.47}, "parts_of_PBEsol's_shift_eV": {"initial_state": -0.48, "final_state": 0.01}, "change_eV": {"HSE06": 0.66, "r²SCAN": 0.62, "PBEsol": 0.66}, "parts_of_PBEsol's_change_eV": {"initial_state": 0.62, "final_state": 0.04}, "size_check_eV": 0.01}, {"atom": "O172", "which": "3.5 Å from the defect's centre", "place": "3.7 Å into the amorphous Al₂O₃ from interface 2", "bonds_angstrom": {"Al45": 1.781, "Al51": 1.786, "Al21": 1.935}, "bond_angles_degrees": [112, 121, 127], "iao_charge": -0.89, "O 1s shift, eV": {"HSE06": 0.14, "r²SCAN": 0.14, "PBEsol": 0.12}, "parts_of_PBEsol's_shift_eV": {"initial_state": 0.21, "final_state": -0.09}, "change_eV": {"HSE06": 0.06, "r²SCAN": 0.06, "PBEsol": 0.05}, "parts_of_PBEsol's_change_eV": {"initial_state": -0.01, "final_state": 0.06}, "size_check_eV": 0.01}, {"atom": "O106", "which": "2.2 Å from the defect's centre", "place": "5.2 Å into the amorphous Al₂O₃ from interface 1", "bonds_angstrom": {"Al34": 1.729, "Al15": 1.84, "Al18": 1.911}, "bond_angles_degrees": [96, 120, 136], "iao_charge": -0.89, "O 1s shift, eV": {"HSE06": -0.88, "r²SCAN": -0.87, "PBEsol": -0.81}, "parts_of_PBEsol's_shift_eV": {"initial_state": -0.55, "final_state": -0.26}, "change_eV": {"HSE06": -0.71, "r²SCAN": -0.71, "PBEsol": -0.66}, "parts_of_PBEsol's_change_eV": {"initial_state": -0.36, "final_state": -0.3}, "size_check_eV": 0.1}], "near_atoms_angstrom": {"Al34": [0.95, -0.35, 0.6], "Al9": [-1.61, -0.08, 0.35], "O106": [1.83, -0.78, -0.82], "O113": [-1.52, 0.98, -1.19], "Al45": [0.1, 1.55, -1.56], "O194": [1.99, 0.67, 1.73], "O62": [1.04, -1.55, 2.03], "O72": [1.81, 1.79, -1.14], "O205": [-2.6, -1.55, -0.27], "O116": [-2.0, -1.03, 2.1], "O125": [-2.54, 1.21, 1.31], "Al52": [-0.43, -1.09, 2.94], "O73": [-0.02, 3.28, -1.04], "Al18": [3.02, 0.48, -1.63], "O172": [0.17, 1.18, -3.3], "O178": [-0.53, 0.59, 3.45], "Al13": [1.61, 2.26, 2.34], "O189": [1.0, -3.13, -1.66]}, "PBEsol's initial-state changes of the near atoms' lines, with no hole, eV": {"Al34 2p": 0.13, "Al9 2p": -0.07, "O106 1s": -0.36, "O113 1s": 0.69, "Al45 2p": 0.36, "O194 1s": 0.39, "O62 1s": -0.15, "O72 1s": 0.31, "O205 1s": 0.07, "O116 1s": -0.1, "O125 1s": 0.06, "Al52 2p": -0.17, "O73 1s": 0.34, "Al18 2p": -0.03, "O172 1s": -0.01, "O178 1s": -0.08, "Al13 2p": 0.17}}, {"charge": "−2", "net_spin_moment_mu_B": 0, "Fermi levels at which our DFT code's HSE06 has it lowest of the charges that stayed at the defect, in eV over the valence edge of amorphous Al₂O₃ where that layer comes nearest, in a gap of 5.44 eV": [5.34, 5.44], "place": "4.4 Å into the amorphous Al₂O₃ from interface 1", "new_bonds_angstrom": {"Al3–O74": 2.08, "Al9–Al34": 2.6, "Al13–Al45": 2.64, "Al15–O189": 1.96, "Al46–O92": 1.99}, "broken_bonds_angstrom": {"Al37–O197": 2.95, "Al45–O172": 3.17}, "atoms_with_a_hole": [{"atom": "Al34", "which": "1.5 Å from the defect's centre", "place": "4.3 Å into the amorphous Al₂O₃ from interface 1", "bonds_angstrom": {"O106": 1.786, "O189": 1.821, "O62": 1.88, "Al9": 2.602}, "iao_charge": 0.88, "Al 2p shift, eV": {"HSE06": -2.09, "r²SCAN": -2.13, "PBEsol": -1.94}, "parts_of_PBEsol's_shift_eV": {"initial_state": -1.35, "final_state": -0.59}, "change_eV": {"HSE06": -1.42, "r²SCAN": -1.46, "PBEsol": -1.32}, "parts_of_PBEsol's_change_eV": {"initial_state": -0.63, "final_state": -0.69}}, {"atom": "O189", "which": "3.1 Å from the defect's centre", "place": "5.2 Å into the amorphous Al₂O₃ from interface 1", "bonds_angstrom": {"Al26": 1.721, "Al34": 1.821, "Al15": 1.964}, "bond_angles_degrees": [92, 117, 143], "iao_charge": -0.9, "O 1s shift, eV": {"HSE06": -1.15, "r²SCAN": -1.15, "PBEsol": -1.11}, "parts_of_PBEsol's_shift_eV": {"initial_state": -0.9, "final_state": -0.21}, "change_eV": {"HSE06": 0.02, "r²SCAN": -0.01, "PBEsol": 0.02}, "parts_of_PBEsol's_change_eV": {"initial_state": 0.2, "final_state": -0.18}}, {"atom": "O172", "which": "3.6 Å from the defect's centre", "place": "3.6 Å into the amorphous Al₂O₃ from interface 2", "bonds_angstrom": {"Al51": 1.71, "Al21": 1.765}, "bond_angles_degrees": [128], "iao_charge": -0.95, "O 1s shift, eV": {"HSE06": -2.43, "r²SCAN": -2.39, "PBEsol": -2.32}, "parts_of_PBEsol's_shift_eV": {"initial_state": -2.07, "final_state": -0.25}, "change_eV": {"HSE06": -2.5, "r²SCAN": -2.47, "PBEsol": -2.38}, "parts_of_PBEsol's_change_eV": {"initial_state": -2.29, "final_state": -0.09}}, {"atom": "O106", "which": "2.5 Å from the defect's centre", "place": "5.2 Å into the amorphous Al₂O₃ from interface 1", "bonds_angstrom": {"Al34": 1.786, "Al15": 1.821, "Al18": 1.842}, "bond_angles_degrees": [98, 115, 145], "iao_charge": -0.89, "O 1s shift, eV": {"HSE06": -1.32, "r²SCAN": -1.32, "PBEsol": -1.25}, "parts_of_PBEsol's_shift_eV": {"initial_state": -1.05, "final_state": -0.2}, "change_eV": {"HSE06": -1.16, "r²SCAN": -1.16, "PBEsol": -1.1}, "parts_of_PBEsol's_change_eV": {"initial_state": -0.86, "final_state": -0.24}}], "near_atoms_angstrom": {"Al34": [0.78, -1.33, 0.11], "Al9": [-1.59, -0.28, 0.34], "Al45": [0.26, 1.66, -0.26], "O113": [-1.3, 0.98, -1.02], "O106": [2.18, -0.79, -0.84], "O62": [1.26, -1.36, 1.93], "O72": [1.99, 1.91, -0.91], "Al52": [-0.29, -1.02, 2.78], "O116": [-1.95, -1.13, 2.07], "O125": [-2.6, 1.08, 1.3], "O205": [-2.62, -1.66, -0.32], "O189": [0.96, -2.87, -0.86], "Al13": [1.38, 2.19, 2.07], "O194": [2.81, 0.99, 1.73], "Al18": [2.92, 0.64, -1.75], "O73": [0.06, 3.36, -0.89], "O178": [-0.55, 0.59, 3.39], "O172": [0.4, 1.1, -3.38]}, "PBEsol's initial-state changes of the near atoms' lines, with no hole, eV": {"Al34 2p": -0.63, "Al9 2p": -0.99, "Al45 2p": -1.15, "O113 1s": -0.3, "O106 1s": -0.86, "O62 1s": -0.95, "O72 1s": -0.31, "Al52 2p": -0.88, "O116 1s": -0.93, "O125 1s": -0.99, "O205 1s": -0.73, "O189 1s": 0.2, "Al13 2p": -1.38, "O194 1s": -1.33, "Al18 2p": -0.61, "O73 1s": -0.75, "O178 1s": -1.07}}], "agreement_of_the_functionals_on_the_changes": {"margin": 0.1, "all methods": {"on_each_atom's_sign": {"agree": 10, "disagree": 0, "too_close_to_tell": 2}, "on_each_pair's_order": {"agree": 64, "disagree": 0, "too_close_to_tell": 2}}, "r²SCAN against HSE06": {"on_each_atom's_sign": {"agree": 10, "disagree": 0, "too_close_to_tell": 2}, "on_each_pair's_order": {"agree": 64, "disagree": 0, "too_close_to_tell": 2}, "mean_difference": -0.0208, "mean_absolute_difference_as_percent_of_the_mean_size": 2.1, "mean_absolute_difference_in_changes_between_atoms_as_percent_of_their_mean_size": 1.6}, "PBEsol against HSE06": {"on_each_atom's_sign": {"agree": 10, "disagree": 0, "too_close_to_tell": 2}, "on_each_pair's_order": {"agree": 64, "disagree": 0, "too_close_to_tell": 2}, "mean_difference": -0.005, "mean_absolute_difference_as_percent_of_the_mean_size": 5.8, "mean_absolute_difference_in_changes_between_atoms_as_percent_of_their_mean_size": 5.8}}, "median minutes for one hole on 32 CPUs, with each functional starting from the last one's orbitals": {"PBEsol": 2.5, "r²SCAN": 3.1, "HSE06": 13.5}, "run_times": ["single points of the ground state in VASP, in PBEsol, then r²SCAN, then HSE06, 4 runs (234 to 235 atoms): 1,001 to 2,139 s each on 32 vCPUs (AMD EPYC).", "single points with a core hole in VASP, in PBEsol, then r²SCAN, then HSE06, 25 runs (234 to 235 atoms): 666 to 1,622 s each on 32 vCPUs (AMD EPYC, Intel Xeon)."]}